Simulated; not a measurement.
{"formula": "TaWN", "space_group": "P4/nmm", "property": "band gap", "method": {"name": "HSE06, without phonons or spin–orbit coupling, but for the values that name the coupling", "program": "dft", "known_error": "In our tests HSE06 closed several narrow gaps, of up to 0.3 eV, and an optical one of 0.75 eV. A zero can also be false where the real crystal has a lower symmetry."}, "notes": ["The calculation keeps the crystal's symmetry, so it could miss a gap that needs orbitals or charges to order, or atoms to pair."], "values": {"band_gap_eV": 0.0, "band_gap_with_spin_orbit_eV": 0.0}, "structure": {"origin_choice": 2, "cell": {"a": 3.081, "c": 7.851}, "sites": [["Ta", "2c", 0.25, 0.25, 0.1658], ["W", "2c", 0.25, 0.25, 0.5991], ["N", "2c", 0.25, 0.25, 0.8779]], "relaxed_in": "r²SCAN", "starting_structure": "a calculated one from the Alexandria database"}, "ground_state": {"method": "r²SCAN", "program": "dft", "energy_above_hull_meV_per_atom": 78, "band_gap_eV": 0.0, "band_gap_with_spin_orbit_eV": 0.0, "magnetic_order": "none"}, "notes_on_the_results": {"notes": ["When HSE06 is made self-consistent with spin–orbit coupling, there is still no gap."]}, "run_times": {"this_property": ["HSE06 single point with band energies (6 atoms, 216 k-points, bands at 10 k-points): 1.9 min on 16 vCPUs (Intel Xeon).", "HSE06 single point (6 atoms, 216 k-points): 17 s on 16 vCPUs (Intel Xeon).", "r²SCAN+SOC single point with band energies (6 atoms, 384 k-points, with a search for the band edges over many further k-points): 9 s on 16 vCPUs (AMD EPYC).", "HSE06+SOC single point with band energies (6 atoms, 216 k-points, bands at 5 k-points): 3.7 min on 16 vCPUs (AMD EPYC).", "Together these used 97 vCPU-minutes."]}}